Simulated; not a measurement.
{"material": "amorphous Sc₀.₆Zr₀.₄O₁.₇ on 4H-SiC", "family": "amorphous insulators on GaN and silicon carbide", "design": {"channel": "4H-SiC", "host": "Sc", "guest": "Zr", "share": 0.4, "nitrogen": 0}, "what": "one periodic stack of amorphous Sc₀.₆Zr₀.₄O₁.₇ and 4H-SiC(0001), with two interfaces", "formula": "Sc22Zr15C120H24O75Si120", "method": "Quenched from the melt with the learned potential PET-MAD, and partly relaxed in r²SCAN with the channel's inner planes held. The barriers use this stack's line-up, HSE06 edges for the channel, and dielectric-dependent PBE0 edges for the vibrating glass. The channel is two mirrored halves, whose backs are capped with hydrogen and face each other across a gap.", "check_against_measurements": {"summary": "Barriers for holes were compared with 18 photoemission values from three groups, mostly of simple oxides on GaN. A change of insulator within one group's values was 0.63 eV off, against 1.03 eV for predicting no change, but among the metal oxides alone it was hardly better than predicting no change. Barriers for electrons failed the same check (1.6 eV off, no better than no change), and oxynitrides, the interface's own dipole and the other properties are unchecked.", "properties": {"barrier for holes": {"bar": "missed, with an error in a change of 0.63 eV, where 0.5 was allowed and predicting no change gives 1.03", "least_change_taken_as_resolved": "0.65 eV"}}, "failed": {"barrier for electrons": "an error in a change of 1.63 eV, against a bar of 0.50 and 1.60 for predicting no change"}}, "known_limit": "Against 12 measured cases on GaN and SiC, ten of this method's conduction edges were within about 0.8 eV, as often high as low. MgO's was about 3 eV too low, and that of an oxide of Al and Ti 1.5 eV too high. So a change in the barrier for electrons between insulators was no better than predicting none.", "caveats": ["By our own rule, a cell is partly crystallised if its cations' strongest Bragg peak is over half a perfect crystal's. Glassy ones have 0.15 to 0.4 of it, and some lie between.", "The hybrid's gaps of these glasses can miss those of real films by about 2 eV either way. Silica's is 9.9 eV against a measured 8.9 (Afanas'ev and Stesmans, 2000), and MgO's barriers on GaN are 2.3 eV for holes and 0.1 for electrons, against a measured 1.2 and 2.8 (Supardan and colleagues, 2019)."], "quench_ps": 13.8, "partly_crystallised": false, "strongest_bragg_peak_of_the_cations": 0.405, "barriers_ev": {"electrons": 0.46, "holes": 2.039}, "r2scan_gap_at_one_k_point_ev": 2.959, "largest_force_left_ev_angstrom": 0.068, "structure_from_learned_potential": {"lattice_angstrom": [[9.228, 5.328, 0.0], [-9.228, 5.328, 0.0], [0.0, 0.0, 46.508]], "sites_fractional": [["Si", 0.9999, 0.5027, 0.5896], ["Si", 0.1625, 0.8347, 0.5895], ["Si", 0.0036, 0.0079, 0.5894], ["Si", 0.1662, 0.3349, 0.5889], ["Si", 0.329, 0.67, 0.5892], ["Si", 0.3352, 0.17, 0.5881], ["Si", 0.4985, 0.5014, 0.5896], ["Si", 0.6641, 0.8326, 0.5894], ["Si", 0.5012, 0.0049, 0.5882], ["Si", 0.6656, 0.3374, 0.59], ["Si", 0.8318, 0.6728, 0.59], ["Si", 0.8307, 0.1705, 0.5898], ["C", 0.1639, 0.6691, 0.5756], ["C", 0.3317, 0.0001, 0.576], ["C", 0.1682, 0.1709, 0.575], ["C", 0.3318, 0.5033, 0.5765], ["C", 0.4989, 0.8352, 0.5759], ["C", 0.5005, 0.3369, 0.5754], ["C", 0.6651, 0.6681, 0.5756], ["C", 0.832, 0.0025, 0.5771], ["C", 0.6667, 0.1709, 0.5753], ["C", 0.8338, 0.5051, 0.577], ["C", 0.9986, 0.8377, 0.5759], ["C", 0.999, 0.3352, 0.576], ["Si", 0.166, 0.667, 0.5351], ["Si", 0.3328, 0.9997, 0.5352], ["Si", 0.1669, 0.1674, 0.5348], ["Si", 0.3331, 0.5005, 0.5354], ["Si", 0.4999, 0.8334, 0.5351], ["Si", 0.5003, 0.3342, 0.5351], ["Si", 0.6665, 0.6668, 0.5352], ["Si", 0.833, 0.0003, 0.5357], ["Si", 0.6668, 0.1676, 0.535], ["Si", 0.8334, 0.5011, 0.5357], ["Si", 0.9996, 0.8339, 0.5353], ["Si", 0.9997, 0.3336, 0.5353], ["C", 0.1667, 0.5, 0.5217], ["C", 0.3333, 0.8333, 0.5217], ["C", 0.1667, 1.0, 0.5217], ["C", 0.3333, 0.3333, 0.5217], ["C", 0.5, 0.6667, 0.5217], ["C", 0.5, 0.1667, 0.5217], ["C", 0.6667, 0.5, 0.5217], ["C", 0.8333, 0.8333, 0.5217], ["C", 0.6667, 1.0, 0.5217], ["C", 0.8333, 0.3333, 0.5217], ["C", 0.0, 0.6667, 0.5217], ["C", 0.0, 0.1667, 0.5217], ["Si", 0.1667, 0.5, 0.481], ["Si", 0.3333, 0.8333, 0.481], ["Si", 0.1667, 1.0, 0.481], ["Si", 0.3333, 0.3333, 0.481], ["Si", 0.5, 0.6667, 0.481], ["Si", 0.5, 0.1667, 0.481], ["Si", 0.6667, 0.5, 0.481], ["Si", 0.8333, 0.8333, 0.481], ["Si", 0.6667, 1.0, 0.481], ["Si", 0.8333, 0.3333, 0.481], ["Si", 0.0, 0.6667, 0.481], ["Si", 0.0, 0.1667, 0.481], ["C", 0.1667, 0.6667, 0.4674], ["C", 0.3333, 0.0, 0.4674], ["C", 0.1667, 0.1667, 0.4674], ["C", 0.3333, 0.5, 0.4674], ["C", 0.5, 0.8333, 0.4674], ["C", 0.5, 0.3333, 0.4674], ["C", 0.6667, 0.6667, 0.4674], ["C", 0.8333, 0.0, 0.4674], ["C", 0.6667, 0.1667, 0.4674], ["C", 0.8333, 0.5, 0.4674], ["C", 0.0, 0.8333, 0.4674], ["C", 0.0, 0.3333, 0.4674], ["Si", 0.1667, 0.6667, 0.4268], ["Si", 0.3333, 0.0, 0.4268], ["Si", 0.1667, 0.1667, 0.4268], ["Si", 0.3333, 0.5, 0.4268], ["Si", 0.5, 0.8333, 0.4268], ["Si", 0.5, 0.3333, 0.4268], ["Si", 0.6667, 0.6667, 0.4268], ["Si", 0.8333, 0.0, 0.4268], ["Si", 0.6667, 0.1667, 0.4268], ["Si", 0.8333, 0.5, 0.4268], ["Si", 0.0, 0.8333, 0.4268], ["Si", 0.0, 0.3333, 0.4268], ["C", 1.0, 0.5, 0.4134], ["C", 0.1667, 0.8333, 0.4134], ["C", 0.0, 0.0, 0.4134], ["C", 0.1667, 0.3333, 0.4134], ["C", 0.3333, 0.6667, 0.4134], ["C", 0.3333, 0.1667, 0.4134], ["C", 0.5, 0.5, 0.4134], ["C", 0.6667, 0.8333, 0.4134], ["C", 0.5, 1.0, 0.4134], ["C", 0.6667, 0.3333, 0.4134], ["C", 0.8333, 0.6667, 0.4134], ["C", 0.8333, 0.1667, 0.4134], ["Si", 1.0, 0.5, 0.3727], ["Si", 0.1667, 0.8333, 0.3727], ["Si", 0.0, 0.0, 0.3727], ["Si", 0.1667, 0.3333, 0.3727], ["Si", 0.3333, 0.6667, 0.3727], ["Si", 0.3333, 0.1667, 0.3727], ["Si", 0.5, 0.5, 0.3727], ["Si", 0.6667, 0.8333, 0.3727], ["Si", 0.5, 1.0, 0.3727], ["Si", 0.6667, 0.3333, 0.3727], ["Si", 0.8333, 0.6667, 0.3727], ["Si", 0.8333, 0.1667, 0.3727], ["C", 0.1667, 0.6667, 0.3591], ["C", 0.3333, 0.0, 0.3591], ["C", 0.1667, 0.1667, 0.3591], ["C", 0.3333, 0.5, 0.3591], ["C", 0.5, 0.8333, 0.3591], ["C", 0.5, 0.3333, 0.3591], ["C", 0.6667, 0.6667, 0.3591], ["C", 0.8333, 0.0, 0.3591], ["C", 0.6667, 0.1667, 0.3591], ["C", 0.8333, 0.5, 0.3591], ["C", 0.0, 0.8333, 0.3591], ["C", 0.0, 0.3333, 0.3591], ["H", 0.1667, 0.6667, 0.3361], ["H", 0.3333, 0.0, 0.3361], ["H", 0.1667, 0.1667, 0.3361], ["H", 0.3333, 0.5, 0.3361], ["H", 0.5, 0.8333, 0.3361], ["H", 0.5, 0.3333, 0.3361], ["H", 0.6667, 0.6667, 0.3361], ["H", 0.8333, 0.0, 0.3361], ["H", 0.6667, 0.1667, 0.3361], ["H", 0.8333, 0.5, 0.3361], ["H", 0.0, 0.8333, 0.3361], ["H", 0.0, 0.3333, 0.3361], ["Si", 0.0, 0.4994, 0.9995], ["Si", 0.1684, 0.8334, 0.9998], ["Si", 0.0049, 0.0024, 0.0004], ["Si", 0.1673, 0.334, 0.999], ["Si", 0.3365, 0.6686, 0.9991], ["Si", 0.3337, 0.1663, 0.9995], ["Si", 0.5023, 0.5024, 0.9998], ["Si", 0.669, 0.8382, 0.0023], ["Si", 0.499, 0.001, 0.9999], ["Si", 0.6701, 0.3387, 0.0004], ["Si", 0.8358, 0.6707, 0.9998], ["Si", 0.8338, 0.1663, 0.9992], ["C", 0.1678, 0.6654, 0.0126], ["C", 0.3343, 0.0013, 0.0137], ["C", 0.1695, 0.1697, 0.0134], ["C", 0.3338, 0.5004, 0.0128], ["C", 0.5, 0.8356, 0.0138], ["C", 0.501, 0.3347, 0.0127], ["C", 0.668, 0.669, 0.0138], ["C", 0.8372, 0.0034, 0.0138], ["C", 0.668, 0.1684, 0.0127], ["C", 0.836, 0.5033, 0.0136], ["C", 0.0025, 0.8353, 0.0135], ["C", 1.0, 0.3327, 0.0127], ["Si", 0.1668, 0.6662, 0.0537], ["Si", 0.3334, 0.0003, 0.0541], ["Si", 0.1673, 0.1674, 0.054], ["Si", 0.3332, 0.4999, 0.0537], ["Si", 0.4993, 0.8336, 0.0543], ["Si", 0.4999, 0.3335, 0.0539], ["Si", 0.6668, 0.6668, 0.0543], ["Si", 0.8344, 0.001, 0.0544], ["Si", 0.667, 0.1669, 0.0538], ["Si", 0.834, 0.5007, 0.0541], ["Si", 0.0005, 0.8336, 0.054], ["Si", 1.0, 0.3331, 0.0538], ["C", 0.1667, 0.5, 0.0676], ["C", 0.3333, 0.8333, 0.0676], ["C", 0.1667, 1.0, 0.0676], ["C", 0.3333, 0.3333, 0.0676], ["C", 0.5, 0.6667, 0.0676], ["C", 0.5, 0.1667, 0.0676], ["C", 0.6667, 0.5, 0.0676], ["C", 0.8333, 0.8333, 0.0676], ["C", 0.6667, 1.0, 0.0676], ["C", 0.8333, 0.3333, 0.0676], ["C", 0.0, 0.6667, 0.0676], ["C", 0.0, 0.1667, 0.0676], ["Si", 0.1667, 0.5, 0.1083], ["Si", 0.3333, 0.8333, 0.1083], ["Si", 0.1667, 1.0, 0.1083], ["Si", 0.3333, 0.3333, 0.1083], ["Si", 0.5, 0.6667, 0.1083], ["Si", 0.5, 0.1667, 0.1083], ["Si", 0.6667, 0.5, 0.1083], ["Si", 0.8333, 0.8333, 0.1083], ["Si", 0.6667, 1.0, 0.1083], ["Si", 0.8333, 0.3333, 0.1083], ["Si", 0.0, 0.6667, 0.1083], ["Si", 0.0, 0.1667, 0.1083], ["C", 0.1667, 0.6667, 0.1218], ["C", 0.3333, 0.0, 0.1218], ["C", 0.1667, 0.1667, 0.1218], ["C", 0.3333, 0.5, 0.1218], ["C", 0.5, 0.8333, 0.1218], ["C", 0.5, 0.3333, 0.1218], ["C", 0.6667, 0.6667, 0.1218], ["C", 0.8333, 0.0, 0.1218], ["C", 0.6667, 0.1667, 0.1218], ["C", 0.8333, 0.5, 0.1218], ["C", 0.0, 0.8333, 0.1218], ["C", 0.0, 0.3333, 0.1218], ["Si", 0.1667, 0.6667, 0.1624], ["Si", 0.3333, 0.0, 0.1624], ["Si", 0.1667, 0.1667, 0.1624], ["Si", 0.3333, 0.5, 0.1624], ["Si", 0.5, 0.8333, 0.1624], ["Si", 0.5, 0.3333, 0.1624], ["Si", 0.6667, 0.6667, 0.1624], ["Si", 0.8333, 0.0, 0.1624], ["Si", 0.6667, 0.1667, 0.1624], ["Si", 0.8333, 0.5, 0.1624], ["Si", 0.0, 0.8333, 0.1624], ["Si", 0.0, 0.3333, 0.1624], ["C", 1.0, 0.5, 0.1758], ["C", 0.1667, 0.8333, 0.1758], ["C", 0.0, 0.0, 0.1758], ["C", 0.1667, 0.3333, 0.1758], ["C", 0.3333, 0.6667, 0.1758], ["C", 0.3333, 0.1667, 0.1758], ["C", 0.5, 0.5, 0.1758], ["C", 0.6667, 0.8333, 0.1758], ["C", 0.5, 1.0, 0.1758], ["C", 0.6667, 0.3333, 0.1758], ["C", 0.8333, 0.6667, 0.1758], ["C", 0.8333, 0.1667, 0.1758], ["Si", 1.0, 0.5, 0.2166], ["Si", 0.1667, 0.8333, 0.2166], ["Si", 0.0, 0.0, 0.2166], ["Si", 0.1667, 0.3333, 0.2166], ["Si", 0.3333, 0.6667, 0.2166], ["Si", 0.3333, 0.1667, 0.2166], ["Si", 0.5, 0.5, 0.2166], ["Si", 0.6667, 0.8333, 0.2166], ["Si", 0.5, 1.0, 0.2166], ["Si", 0.6667, 0.3333, 0.2166], ["Si", 0.8333, 0.6667, 0.2166], ["Si", 0.8333, 0.1667, 0.2166], ["C", 0.1667, 0.6667, 0.2301], ["C", 0.3333, 0.0, 0.2301], ["C", 0.1667, 0.1667, 0.2301], ["C", 0.3333, 0.5, 0.2301], ["C", 0.5, 0.8333, 0.2301], ["C", 0.5, 0.3333, 0.2301], ["C", 0.6667, 0.6667, 0.2301], ["C", 0.8333, 0.0, 0.2301], ["C", 0.6667, 0.1667, 0.2301], ["C", 0.8333, 0.5, 0.2301], ["C", 0.0, 0.8333, 0.2301], ["C", 0.0, 0.3333, 0.2301], ["H", 0.1667, 0.6667, 0.2531], ["H", 0.3333, 0.0, 0.2531], ["H", 0.1667, 0.1667, 0.2531], ["H", 0.3333, 0.5, 0.2531], ["H", 0.5, 0.8333, 0.2531], ["H", 0.5, 0.3333, 0.2531], ["H", 0.6667, 0.6667, 0.2531], ["H", 0.8333, 0.0, 0.2531], ["H", 0.6667, 0.1667, 0.2531], ["H", 0.8333, 0.5, 0.2531], ["H", 0.0, 0.8333, 0.2531], ["H", 0.0, 0.3333, 0.2531], ["O", 0.4711, 0.6162, 0.9016], ["Sc", 0.8368, 0.5283, 0.9387], ["Zr", 0.4907, 0.1396, 0.8231], ["O", 0.5137, 0.0099, 0.6238], ["Zr", 0.5224, 0.6779, 0.9417], ["O", 0.9894, 0.485, 0.9639], ["O", 0.5086, 0.5158, 0.9644], ["Sc", 0.3337, 0.4673, 0.8761], ["O", 0.6478, 0.8171, 0.6252], ["O", 0.9667, 0.4272, 0.744], ["O", 0.9907, 0.905, 0.7354], ["O", 0.1457, 0.0244, 0.6761], ["Sc", 0.3282, 0.5255, 0.6919], ["O", 0.1799, 0.8354, 0.9653], ["Zr", 0.3438, 0.7032, 0.8125], ["O", 0.9995, 0.7075, 0.679], ["O", 0.3241, 0.8233, 0.6754], ["Sc", 0.8051, 0.4319, 0.7658], ["O", 0.309, 0.6276, 0.8539], ["O", 0.0125, 0.5022, 0.6252], ["O", 0.3652, 0.3639, 0.6815], ["O", 0.8272, 0.1582, 0.9628], ["Sc", 0.6696, 0.8916, 0.7084], ["Zr", 0.1949, 0.1793, 0.933], ["O", 0.5102, 0.4826, 0.8577], ["O", 0.3205, 0.8213, 0.9062], ["O", 0.7813, 0.9639, 0.7817], ["Sc", 0.6427, 0.496, 0.8238], ["O", 0.6636, 0.3332, 0.6246], ["O", 0.8296, 0.3043, 0.6777], ["O", 0.4737, 0.4035, 0.7432], ["Sc", 0.8389, 0.4902, 0.8734], ["O", 0.8456, 0.6222, 0.7482], ["O", 0.6519, 0.1916, 0.7818], ["O", 0.6715, 0.7429, 0.7362], ["Zr", 0.2296, 0.2076, 0.6532], ["O", 0.172, 0.0027, 0.9165], ["O", 0.5589, 0.9804, 0.733], ["O", 0.6961, 0.4946, 0.9039], ["O", 0.8306, 0.514, 0.8046], ["Sc", 0.9947, 0.6878, 0.8185], ["O", 0.6637, 0.3093, 0.7318], ["O", 0.4572, 0.7669, 0.7732], ["O", 0.4966, 0.9371, 0.8174], ["O", 0.8078, 0.6463, 0.8527], ["O", 0.5011, 0.5051, 0.6246], ["Sc", 0.6526, 0.1844, 0.9408], ["Sc", 0.1753, 0.6124, 0.7509], ["O", 0.0629, 0.22, 0.6771], ["Sc", 0.0001, 0.8598, 0.6497], ["O", 0.3239, 0.3047, 0.9012], ["Sc", 0.8479, 0.9761, 0.9398], ["Zr", 0.4754, 0.575, 0.7637], ["O", 0.3461, 0.0464, 0.7874], ["O", 0.1605, 0.3251, 0.6247], ["O", 0.1589, 0.3288, 0.9632], ["Zr", 0.8274, 0.8102, 0.771], ["Zr", 0.8555, 0.6951, 0.7087], ["O", 0.1522, 0.5114, 0.6747], ["Sc", 0.1423, 0.6744, 0.6544], ["Sc", 0.644, 0.1865, 0.6521], ["O", 0.8458, 0.0803, 0.7192], ["Zr", 0.4917, 0.839, 0.6493], ["O", 0.2267, 0.8038, 0.7345], ["Sc", 0.181, 0.9282, 0.7603], ["Sc", 0.0018, 0.0435, 0.7035], ["O", 0.325, 0.159, 0.9642], ["Sc", 0.6705, 0.647, 0.8846], ["Zr", 0.1769, 0.6479, 0.8865], ["O", 0.0095, 0.0098, 0.9651], ["O", 0.8353, 0.6695, 0.965], ["O", 0.4977, 0.0079, 0.9642], ["O", 0.3373, 0.1731, 0.6229], ["O", 0.8223, 0.3167, 0.9155], ["O", 0.6797, 0.5432, 0.687], ["O", 0.8406, 0.8564, 0.6833], ["O", 0.1429, 0.8232, 0.6249], ["O", 0.0227, 0.0225, 0.6244], ["Sc", 0.6459, 0.6393, 0.6508], ["O", 0.6804, 0.3492, 0.9648], ["O", 0.6104, 0.9975, 0.6777], ["Zr", 0.0082, 0.3485, 0.9328], ["O", 0.6722, 0.8502, 0.9669], ["O", 0.8297, 0.184, 0.6253], ["O", 0.1594, 0.4613, 0.9021], ["O", 0.3724, 0.1177, 0.8552], ["Zr", 0.4044, 0.9805, 0.7068], ["Zr", 0.3139, 0.958, 0.9337], ["O", 0.0427, 0.6103, 0.8528], ["O", 0.8278, 0.6915, 0.6255], ["O", 0.6544, 0.3248, 0.8516], ["O", 0.3334, 0.0914, 0.7315], ["O", 0.5097, 0.3219, 0.8012], ["O", 0.1643, 0.6818, 0.7934], ["O", 0.3592, 0.6761, 0.9639], ["O", 0.0113, 0.8472, 0.7918], ["O", 0.5193, 0.7014, 0.6778], ["O", 0.9978, 0.16, 0.919], ["Sc", 0.8176, 0.2548, 0.7186], ["O", 0.4932, 0.1455, 0.9147], ["Zr", 0.6079, 0.9816, 0.7779], ["Zr", 0.9968, 0.3305, 0.6524], ["Sc", 0.4878, 0.2745, 0.883], ["O", 0.7274, 0.8036, 0.9155], ["O", 0.3209, 0.6849, 0.6246], ["O", 0.3134, 0.5582, 0.7328], ["O", 0.3365, 0.5244, 0.7966], ["Sc", 0.479, 0.2254, 0.7626], ["Sc", 0.5282, 0.3511, 0.7039], ["O", 0.9891, 0.5966, 0.9074], ["O", 0.4937, 0.1696, 0.6819], ["O", 0.6526, 0.6442, 0.7919]]}, "structure_after_r2scan": {"lattice_angstrom": [[9.228, 5.328, 0.0], [-9.228, 5.328, 0.0], [0.0, 0.0, 46.508]], "sites_fractional": [["Si", 0.9988, 0.4988, 0.5898], ["Si", 0.1616, 0.8311, 0.5895], ["Si", 0.0029, 0.0043, 0.5895], ["Si", 0.1653, 0.3315, 0.589], ["Si", 0.3282, 0.6667, 0.5892], ["Si", 0.3344, 0.1671, 0.5883], ["Si", 0.4975, 0.4982, 0.5895], ["Si", 0.6636, 0.8293, 0.5895], ["Si", 0.5003, 0.0016, 0.5883], ["Si", 0.6644, 0.334, 0.5901], ["Si", 0.8307, 0.6691, 0.5898], ["Si", 0.8294, 0.1669, 0.5897], ["C", 0.1631, 0.6659, 0.5757], ["C", 0.331, 0.9975, 0.5762], ["C", 0.1675, 0.168, 0.5751], ["C", 0.3309, 0.5004, 0.5766], ["C", 0.4983, 0.8325, 0.576], ["C", 0.4996, 0.334, 0.5754], ["C", 0.6643, 0.6652, 0.5756], ["C", 0.8315, 0.9996, 0.5773], ["C", 0.6655, 0.168, 0.5754], ["C", 0.8329, 0.5018, 0.5771], ["C", 0.9978, 0.8347, 0.576], ["C", 0.9982, 0.3321, 0.5761], ["Si", 0.1658, 0.6664, 0.5352], ["Si", 0.3327, 0.9992, 0.5352], ["Si", 0.1667, 0.1669, 0.5349], ["Si", 0.3328, 0.4999, 0.5354], ["Si", 0.4997, 0.8329, 0.5352], ["Si", 0.5002, 0.3336, 0.5352], ["Si", 0.6663, 0.6662, 0.5352], ["Si", 0.8329, 0.9997, 0.5357], ["Si", 0.6666, 0.167, 0.5351], ["Si", 0.8332, 0.5004, 0.5357], ["Si", 0.9995, 0.8334, 0.5353], ["Si", 0.9996, 0.333, 0.5353], ["C", 0.1667, 0.5, 0.5217], ["C", 0.3333, 0.8333, 0.5217], ["C", 0.1667, 1.0, 0.5217], ["C", 0.3333, 0.3333, 0.5217], ["C", 0.5, 0.6667, 0.5217], ["C", 0.5, 0.1667, 0.5217], ["C", 0.6667, 0.5, 0.5217], ["C", 0.8333, 0.8333, 0.5217], ["C", 0.6667, 1.0, 0.5217], ["C", 0.8333, 0.3333, 0.5217], ["C", 0.0, 0.6667, 0.5217], ["C", 0.0, 0.1667, 0.5217], ["Si", 0.1667, 0.5, 0.481], ["Si", 0.3333, 0.8333, 0.481], ["Si", 0.1667, 1.0, 0.481], ["Si", 0.3333, 0.3333, 0.481], ["Si", 0.5, 0.6667, 0.481], ["Si", 0.5, 0.1667, 0.481], ["Si", 0.6667, 0.5, 0.481], ["Si", 0.8333, 0.8333, 0.481], ["Si", 0.6667, 1.0, 0.481], ["Si", 0.8333, 0.3333, 0.481], ["Si", 0.0, 0.6667, 0.481], ["Si", 0.0, 0.1667, 0.481], ["C", 0.1667, 0.6667, 0.4674], ["C", 0.3333, 0.0, 0.4674], ["C", 0.1667, 0.1667, 0.4674], ["C", 0.3333, 0.5, 0.4674], ["C", 0.5, 0.8333, 0.4674], ["C", 0.5, 0.3333, 0.4674], ["C", 0.6667, 0.6667, 0.4674], ["C", 0.8333, 0.0, 0.4674], ["C", 0.6667, 0.1667, 0.4674], ["C", 0.8333, 0.5, 0.4674], ["C", 0.0, 0.8333, 0.4674], ["C", 0.0, 0.3333, 0.4674], ["Si", 0.1667, 0.6667, 0.4268], ["Si", 0.3333, 0.0, 0.4268], ["Si", 0.1667, 0.1667, 0.4268], ["Si", 0.3333, 0.5, 0.4268], ["Si", 0.5, 0.8333, 0.4268], ["Si", 0.5, 0.3333, 0.4268], ["Si", 0.6667, 0.6667, 0.4268], ["Si", 0.8333, 0.0, 0.4268], ["Si", 0.6667, 0.1667, 0.4268], ["Si", 0.8333, 0.5, 0.4268], ["Si", 0.0, 0.8333, 0.4268], ["Si", 0.0, 0.3333, 0.4268], ["C", 1.0, 0.5, 0.4134], ["C", 0.1667, 0.8333, 0.4134], ["C", 0.0, 0.0, 0.4134], ["C", 0.1667, 0.3333, 0.4134], ["C", 0.3333, 0.6667, 0.4134], ["C", 0.3333, 0.1667, 0.4134], ["C", 0.5, 0.5, 0.4134], ["C", 0.6667, 0.8333, 0.4134], ["C", 0.5, 1.0, 0.4134], ["C", 0.6667, 0.3333, 0.4134], ["C", 0.8333, 0.6667, 0.4134], ["C", 0.8333, 0.1667, 0.4134], ["Si", 1.0, 0.5, 0.3727], ["Si", 0.1667, 0.8333, 0.3727], ["Si", 0.0, 0.0, 0.3727], ["Si", 0.1667, 0.3333, 0.3727], ["Si", 0.3333, 0.6667, 0.3727], ["Si", 0.3333, 0.1667, 0.3727], ["Si", 0.5, 0.5, 0.3727], ["Si", 0.6667, 0.8333, 0.3727], ["Si", 0.5, 1.0, 0.3727], ["Si", 0.6667, 0.3333, 0.3727], ["Si", 0.8333, 0.6667, 0.3727], ["Si", 0.8333, 0.1667, 0.3727], ["C", 0.1667, 0.6667, 0.3591], ["C", 0.3333, 0.0, 0.3591], ["C", 0.1667, 0.1667, 0.3591], ["C", 0.3333, 0.5, 0.3591], ["C", 0.5, 0.8333, 0.3591], ["C", 0.5, 0.3333, 0.3591], ["C", 0.6667, 0.6667, 0.3591], ["C", 0.8333, 0.0, 0.3591], ["C", 0.6667, 0.1667, 0.3591], ["C", 0.8333, 0.5, 0.3591], ["C", 0.0, 0.8333, 0.3591], ["C", 0.0, 0.3333, 0.3591], ["H", 0.1667, 0.6667, 0.3361], ["H", 0.3333, 0.0, 0.3361], ["H", 0.1667, 0.1667, 0.3361], ["H", 0.3333, 0.5, 0.3361], ["H", 0.5, 0.8333, 0.3361], ["H", 0.5, 0.3333, 0.3361], ["H", 0.6667, 0.6667, 0.3361], ["H", 0.8333, 0.0, 0.3361], ["H", 0.6667, 0.1667, 0.3361], ["H", 0.8333, 0.5, 0.3361], ["H", 0.0, 0.8333, 0.3361], ["H", 0.0, 0.3333, 0.3361], ["Si", 1.0, 0.498, 0.9995], ["Si", 0.1683, 0.832, 0.9998], ["Si", 0.0043, 0.0005, 0.0005], ["Si", 0.1671, 0.3325, 0.9992], ["Si", 0.3367, 0.6674, 0.999], ["Si", 0.3334, 0.1648, 0.9995], ["Si", 0.502, 0.5012, 0.9998], ["Si", 0.6685, 0.8363, 0.002], ["Si", 0.4987, 0.9998, 0.9999], ["Si", 0.6697, 0.3375, 0.0003], ["Si", 0.8357, 0.6693, 0.9998], ["Si", 0.8334, 0.1649, 0.9992], ["C", 0.1678, 0.6643, 0.0126], ["C", 0.334, 1.0, 0.0137], ["C", 0.1691, 0.1682, 0.0134], ["C", 0.3337, 0.4992, 0.0128], ["C", 0.5003, 0.8347, 0.0137], ["C", 0.5008, 0.3336, 0.0126], ["C", 0.6679, 0.6679, 0.0137], ["C", 0.8366, 0.0017, 0.0136], ["C", 0.6677, 0.1674, 0.0127], ["C", 0.8359, 0.5021, 0.0135], ["C", 0.0024, 0.8338, 0.0135], ["C", 1.0, 0.3316, 0.0127], ["Si", 0.1668, 0.6658, 0.0536], ["Si", 0.3333, 1.0, 0.054], ["Si", 0.1672, 0.167, 0.054], ["Si", 0.3331, 0.4996, 0.0537], ["Si", 0.4994, 0.8334, 0.0542], ["Si", 0.4999, 0.3332, 0.0538], ["Si", 0.6668, 0.6666, 0.0542], ["Si", 0.8341, 0.0006, 0.0542], ["Si", 0.6669, 0.1667, 0.0538], ["Si", 0.834, 0.5005, 0.054], ["Si", 0.0004, 0.8333, 0.054], ["Si", 0.9998, 0.3328, 0.0537], ["C", 0.1667, 0.5, 0.0676], ["C", 0.3333, 0.8333, 0.0676], ["C", 0.1667, 1.0, 0.0676], ["C", 0.3333, 0.3333, 0.0676], ["C", 0.5, 0.6667, 0.0676], ["C", 0.5, 0.1667, 0.0676], ["C", 0.6667, 0.5, 0.0676], ["C", 0.8333, 0.8333, 0.0676], ["C", 0.6667, 1.0, 0.0676], ["C", 0.8333, 0.3333, 0.0676], ["C", 0.0, 0.6667, 0.0676], ["C", 0.0, 0.1667, 0.0676], ["Si", 0.1667, 0.5, 0.1083], ["Si", 0.3333, 0.8333, 0.1083], ["Si", 0.1667, 1.0, 0.1083], ["Si", 0.3333, 0.3333, 0.1083], ["Si", 0.5, 0.6667, 0.1083], ["Si", 0.5, 0.1667, 0.1083], ["Si", 0.6667, 0.5, 0.1083], ["Si", 0.8333, 0.8333, 0.1083], ["Si", 0.6667, 1.0, 0.1083], ["Si", 0.8333, 0.3333, 0.1083], ["Si", 0.0, 0.6667, 0.1083], ["Si", 0.0, 0.1667, 0.1083], ["C", 0.1667, 0.6667, 0.1218], ["C", 0.3333, 0.0, 0.1218], ["C", 0.1667, 0.1667, 0.1218], ["C", 0.3333, 0.5, 0.1218], ["C", 0.5, 0.8333, 0.1218], ["C", 0.5, 0.3333, 0.1218], ["C", 0.6667, 0.6667, 0.1218], ["C", 0.8333, 0.0, 0.1218], ["C", 0.6667, 0.1667, 0.1218], ["C", 0.8333, 0.5, 0.1218], ["C", 0.0, 0.8333, 0.1218], ["C", 0.0, 0.3333, 0.1218], ["Si", 0.1667, 0.6667, 0.1624], ["Si", 0.3333, 0.0, 0.1624], ["Si", 0.1667, 0.1667, 0.1624], ["Si", 0.3333, 0.5, 0.1624], ["Si", 0.5, 0.8333, 0.1624], ["Si", 0.5, 0.3333, 0.1624], ["Si", 0.6667, 0.6667, 0.1624], ["Si", 0.8333, 0.0, 0.1624], ["Si", 0.6667, 0.1667, 0.1624], ["Si", 0.8333, 0.5, 0.1624], ["Si", 0.0, 0.8333, 0.1624], ["Si", 0.0, 0.3333, 0.1624], ["C", 1.0, 0.5, 0.1758], ["C", 0.1667, 0.8333, 0.1758], ["C", 0.0, 0.0, 0.1758], ["C", 0.1667, 0.3333, 0.1758], ["C", 0.3333, 0.6667, 0.1758], ["C", 0.3333, 0.1667, 0.1758], ["C", 0.5, 0.5, 0.1758], ["C", 0.6667, 0.8333, 0.1758], ["C", 0.5, 1.0, 0.1758], ["C", 0.6667, 0.3333, 0.1758], ["C", 0.8333, 0.6667, 0.1758], ["C", 0.8333, 0.1667, 0.1758], ["Si", 1.0, 0.5, 0.2166], ["Si", 0.1667, 0.8333, 0.2166], ["Si", 0.0, 0.0, 0.2166], ["Si", 0.1667, 0.3333, 0.2166], ["Si", 0.3333, 0.6667, 0.2166], ["Si", 0.3333, 0.1667, 0.2166], ["Si", 0.5, 0.5, 0.2166], ["Si", 0.6667, 0.8333, 0.2166], ["Si", 0.5, 1.0, 0.2166], ["Si", 0.6667, 0.3333, 0.2166], ["Si", 0.8333, 0.6667, 0.2166], ["Si", 0.8333, 0.1667, 0.2166], ["C", 0.1667, 0.6667, 0.2301], ["C", 0.3333, 0.0, 0.2301], ["C", 0.1667, 0.1667, 0.2301], ["C", 0.3333, 0.5, 0.2301], ["C", 0.5, 0.8333, 0.2301], ["C", 0.5, 0.3333, 0.2301], ["C", 0.6667, 0.6667, 0.2301], ["C", 0.8333, 0.0, 0.2301], ["C", 0.6667, 0.1667, 0.2301], ["C", 0.8333, 0.5, 0.2301], ["C", 0.0, 0.8333, 0.2301], ["C", 0.0, 0.3333, 0.2301], ["H", 0.1667, 0.6667, 0.2531], ["H", 0.3333, 0.0, 0.2531], ["H", 0.1667, 0.1667, 0.2531], ["H", 0.3333, 0.5, 0.2531], ["H", 0.5, 0.8333, 0.2531], ["H", 0.5, 0.3333, 0.2531], ["H", 0.6667, 0.6667, 0.2531], ["H", 0.8333, 0.0, 0.2531], ["H", 0.6667, 0.1667, 0.2531], ["H", 0.8333, 0.5, 0.2531], ["H", 0.0, 0.8333, 0.2531], ["H", 0.0, 0.3333, 0.2531], ["O", 0.4726, 0.6071, 0.9013], ["Sc", 0.8385, 0.5265, 0.939], ["Zr", 0.4866, 0.1215, 0.8236], ["O", 0.5122, 0.0037, 0.6239], ["Zr", 0.5211, 0.6736, 0.9415], ["O", 0.9889, 0.482, 0.9638], ["O", 0.5086, 0.5139, 0.9644], ["Sc", 0.3326, 0.4581, 0.8764], ["O", 0.6471, 0.8115, 0.6252], ["O", 0.9564, 0.4031, 0.7435], ["O", 0.9856, 0.8878, 0.7355], ["O", 0.1432, 0.0148, 0.6761], ["Sc", 0.3254, 0.5166, 0.6914], ["O", 0.1793, 0.832, 0.9653], ["Zr", 0.3364, 0.684, 0.812], ["O", 0.9963, 0.697, 0.6786], ["O", 0.3223, 0.8124, 0.6754], ["Sc", 0.7984, 0.4124, 0.7653], ["O", 0.3067, 0.6163, 0.8537], ["O", 0.0102, 0.4946, 0.6253], ["O", 0.3605, 0.3538, 0.6815], ["O", 0.8275, 0.1573, 0.9628], ["Sc", 0.6649, 0.8744, 0.7081], ["Zr", 0.1928, 0.1731, 0.9334], ["O", 0.5087, 0.4689, 0.858], ["O", 0.3197, 0.8148, 0.9063], ["O", 0.7775, 0.9457, 0.7823], ["Sc", 0.6382, 0.4766, 0.8241], ["O", 0.6616, 0.3281, 0.6248], ["O", 0.8242, 0.2907, 0.6781], ["O", 0.4644, 0.384, 0.7437], ["Sc", 0.8359, 0.4705, 0.8745], ["O", 0.8438, 0.6042, 0.7477], ["O", 0.6474, 0.174, 0.7819], ["O", 0.6679, 0.7247, 0.7359], ["Zr", 0.2243, 0.1979, 0.653], ["O", 0.1707, 0.9969, 0.9168], ["O", 0.556, 0.9661, 0.7333], ["O", 0.695, 0.4847, 0.9039], ["O", 0.8236, 0.4909, 0.8043], ["Sc", 0.9836, 0.6645, 0.8191], ["O", 0.6538, 0.2911, 0.7322], ["O", 0.4561, 0.75, 0.7737], ["O", 0.4923, 0.9199, 0.8175], ["O", 0.8058, 0.6272, 0.8522], ["O", 0.499, 0.4997, 0.6246], ["Sc", 0.6532, 0.1816, 0.9409], ["Sc", 0.1635, 0.5883, 0.7501], ["O", 0.0555, 0.2064, 0.677], ["Sc", 0.9979, 0.8515, 0.6495], ["O", 0.3215, 0.2956, 0.9012], ["Sc", 0.8474, 0.967, 0.9393], ["Zr", 0.4702, 0.5579, 0.7637], ["O", 0.3401, 0.0259, 0.788], ["O", 0.1583, 0.3194, 0.6248], ["O", 0.1579, 0.3251, 0.9634], ["Zr", 0.8225, 0.7918, 0.7709], ["Zr", 0.8528, 0.6813, 0.7084], ["O", 0.1483, 0.5018, 0.6748], ["Sc", 0.1404, 0.6657, 0.654], ["Sc", 0.6405, 0.1801, 0.6519], ["O", 0.8408, 0.0618, 0.7192], ["Zr", 0.492, 0.8329, 0.6489], ["O", 0.2212, 0.7824, 0.7346], ["Sc", 0.1752, 0.9047, 0.7608], ["Sc", 0.9995, 0.0301, 0.7038], ["O", 0.3252, 0.1565, 0.9642], ["Sc", 0.6712, 0.6368, 0.8842], ["Zr", 0.1763, 0.6397, 0.8866], ["O", 0.009, 0.0069, 0.9652], ["O", 0.8363, 0.6686, 0.9649], ["O", 0.4972, 0.0062, 0.9643], ["O", 0.3361, 0.1683, 0.6231], ["O", 0.8229, 0.3137, 0.9151], ["O", 0.6757, 0.5304, 0.687], ["O", 0.8383, 0.8435, 0.6832], ["O", 0.1417, 0.8168, 0.6249], ["O", 0.0224, 0.0166, 0.6247], ["Sc", 0.6447, 0.6302, 0.6508], ["O", 0.681, 0.3468, 0.9647], ["O", 0.6071, 0.9879, 0.6783], ["Zr", 0.0078, 0.3426, 0.9333], ["O", 0.6721, 0.8462, 0.9664], ["O", 0.8264, 0.1774, 0.6252], ["O", 0.1599, 0.4549, 0.9026], ["O", 0.3691, 0.1057, 0.8554], ["Zr", 0.4014, 0.9667, 0.7068], ["Zr", 0.3133, 0.9521, 0.9338], ["O", 0.036, 0.586, 0.8528], ["O", 0.8258, 0.6857, 0.6254], ["O", 0.6511, 0.3078, 0.852], ["O", 0.3251, 0.0696, 0.7323], ["O", 0.5033, 0.3011, 0.8018], ["O", 0.1565, 0.6601, 0.7924], ["O", 0.3594, 0.6732, 0.9639], ["O", 0.0037, 0.8249, 0.7919], ["O", 0.5178, 0.6925, 0.6776], ["O", 0.9958, 0.1537, 0.9191], ["Sc", 0.8027, 0.2293, 0.7183], ["O", 0.4936, 0.1379, 0.9146], ["Zr", 0.6049, 0.9649, 0.7784], ["Zr", 0.9926, 0.3204, 0.6525], ["Sc", 0.4843, 0.2644, 0.8831], ["O", 0.7283, 0.7958, 0.9148], ["O", 0.3203, 0.679, 0.6247], ["O", 0.3094, 0.5424, 0.7327], ["O", 0.3305, 0.5052, 0.7964], ["Sc", 0.4713, 0.2057, 0.763], ["Sc", 0.5225, 0.3393, 0.7041], ["O", 0.9904, 0.5924, 0.9073], ["O", 0.4897, 0.158, 0.6824], ["O", 0.6486, 0.6233, 0.7915]]}, "definitions": "The barrier for holes is the channel's valence edge less the insulator's, and that for electrons is the insulator's conduction edge less the channel's. By our own rule, the glass's valence edge passes over one filled level for every 20 anions, which in oxides usually puts it 0.2 to 0.7 eV under the highest, and with nitrogen can put it further. Its conduction edge passes over up to as many empty levels that are spread over fewer than ten atoms.", "run_times": ["r²SCAN and HSE06 on the channel's crystal (8 atoms): 8 s on 16 vCPUs (Intel Xeon).", "melt, quench and vibrations of the glass with PET-MAD, 6 runs (108 atoms): 1,836 to 2,384 s each on 4 vCPUs (AMD EPYC).", "r²SCAN relaxation of the glass in the DFT code, 6 runs (108 atoms): 117 to 609 s each on 16 vCPUs (AMD EPYC, Intel Xeon).", "levels of the glass in the DFT code, once with HSE06 and twice with dielectric-dependent PBE0, 6 runs (108 atoms): 247 to 283 s each on 16 vCPUs (AMD EPYC).", "melt and quench of the insulator on the channel with PET-MAD, 10 runs (280 atoms): 888 to 2,321 s each on 16 vCPUs (AMD EPYC, Intel Xeon).", "r²SCAN relaxation of the stack in the DFT code, 10 runs (376 atoms): 186 to 505 s each on 16 vCPUs (AMD EPYC, Intel Xeon)."]}